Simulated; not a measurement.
{"formula": "Sn3Te2S", "space_group": "C2/c", "property": "band gap", "method": {"name": "HSE06, without phonons or spin–orbit coupling, but for the values that name the coupling", "program": "dft", "known_error": "In our tests HSE06 closed several narrow gaps, of up to 0.3 eV, and an optical one of 0.75 eV. A zero can also be false where the real crystal has a lower symmetry."}, "notes": ["The calculation keeps the crystal's symmetry, so it could miss a gap that needs orbitals or charges to order, or atoms to pair.", "The change that spin–orbit coupling makes to the gap is from HSE06 made self-consistent with it.", "A gap that the coupling opens usually lies between inverted bands."], "caution": "The crystal's structure or ground state is in some doubt; see the notes after the results.", "structure": {"cell": {"a": 7.411, "b": 13.392, "c": 7.551, "beta": 110.42}, "sites": [["Sn", "4c", 0.25, 0.25, 0], ["Sn", "8f", 0.2234, 0.0779, 0.5134], ["Te", "4e", 0, 0.2643, 0.25], ["Te", "4e", 0, 0.5804, 0.25], ["S", "4e", 0, 0.8983, 0.25]], "relaxed_in": "r²SCAN+rVV10", "starting_structure": "a calculated one from the Alexandria database"}, "values": {"band_gap_eV": 0.0, "band_gap_with_spin_orbit_eV": 0.08}, "ground_state": {"method": "r²SCAN+rVV10", "program": "dft", "energy_above_hull_meV_per_atom": 68, "band_gap_eV": 0.0, "band_gap_with_spin_orbit_eV": 0.0, "magnetic_order": "none"}, "notes_on_the_results": {"notes": ["The bands touch, cross or nearly do, so any gap is under 0.05 eV.", "The band edges aren't followed once the gap has closed, so how far the bands overlap or have crossed is unknown.", "The remaining notes are on the crystal's structure and ground state.", "The ground state's bands, in r²SCAN+rVV10, touch or overlap only slightly, and that functional can close a real gap."]}, "run_times": {"this_property": ["HSE06 single point with band energies (12 atoms, 60 k-points, bands at 9 k-points): 29 s on 32 vCPUs (AMD EPYC).", "HSE06+SOC single point with band energies, 3 runs (12 atoms, 60 k-points): from 5.2 min (bands at 3 k-points) to 8.7 min (bands at 7 k-points) on 16 vCPUs, summing to 20 min.", "Together these used 5.6 vCPU-hours."]}}